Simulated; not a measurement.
{"formula": "Cs2NaCaF6", "space_group": "Fm-3m", "property": "relaxed structure and formation energy", "method": {"name": "r²SCAN", "program": "dft", "known_error": "On oxides and halides in our tests, it missed measured formation enthalpies by 0.07 eV per atom and volumes by 1% on average. Its competing phases and elements may have used any of our builds. Put on one zero, their energies agreed within 0.13 meV per atom in nine of ten, but about one magnetic run in fifty ended in another state."}, "notes": ["A learned potential took the relaxation's first steps, and DFT finished it. No distortion of lower symmetry was looked for, except any that an order of spins or orbitals brings, so the crystal may be unstable against one.", "The hull is built from a list of measured and predicted phases of these elements, in the same method. Most of those were relaxed by a learned potential and then loosely by DFT, which in a few left the potential's cell as it was.", "The states at the Fermi level are averaged over about 0.1 eV.", "The formation energy is relative to bcc Cs, bcc Na, fcc Ca and F₂ molecules.", "Our list of phases has no other structure of this formula, so none was compared.", "The relaxed crystal is itself among the listed phases, one from the Materials Project.", "r²SCAN can give a metal moments that are too large, or that the real one lacks, and can choose the wrong order."], "caution": "Some of these results are doubtful; see the notes after them.", "structure": {"cell": {"a": 9.03}, "sites": [["Cs", "8c", 0.25, 0.25, 0.25], ["Na", "4a", 0, 0, 0], ["Ca", "4b", 0.5, 0.5, 0.5], ["F", "24e", 0.2525, 0, 0]], "relaxed_in": "r²SCAN", "before_relaxation": {"source": "a calculated one from the Alexandria database", "space_group": "Fm-3m", "cell": {"a": 9.207}, "sites": [["Cs", "8c", 0.25, 0.25, 0.25], ["Na", "4a", 0, 0, 0], ["Ca", "4b", 0.5, 0.5, 0.5], ["F", "24e", 0.2543, 0, 0]]}}, "values": {"formation_energy_eV_per_atom": -3.0, "energy_above_hull_meV_per_atom": 75, "cohesive_energy_eV_per_atom": 3.98, "band_gap_eV": 0.0, "states_at_fermi_level_per_eV_per_atom": 1.39, "unenhanced_sommerfeld_coefficient_mJ_per_K2_per_mol_of_atoms": 3.27, "density_g_per_cm3": 4.0, "volume_Å3_per_atom": 18.41, "magnetic_order": "ferromagnetic", "kind_of_order_is_decided_in_this_method": false, "net_moment_μB_per_formula_unit": 1.0, "dimensions_of_bonding": 3, "is_polar": false, "nearest_neighbours_Å": {"Ca–F": 2.24, "Na–F": 2.28, "Cs–F": 3.19}, "neighbours": {"Cs": "12 F at 3.19 Å [CsF₁₂ cuboctahedron]", "Na": "6 F at 2.28 Å [NaF₆ octahedron]", "Ca": "6 F at 2.24 Å [CaF₆ octahedron]", "F": "1 Ca at 2.24 Å, 1 Na at 2.28 Å and 4 Cs at 3.19 Å"}, "shortest_distances_of_other_pairs_Å": {"Cs–Na": 3.91, "Cs–Ca": 3.91}, "lowest_mixture_of_other_formulas": [{"formula": "CsCaF3", "space_group": "Pm-3m", "share_of_atoms": 0.5, "formation_energy_eV_per_atom": -3.74, "structure_is_from": "the Materials Project"}, {"formula": "CsF2", "space_group": "I4/mmm", "share_of_atoms": 0.3, "formation_energy_eV_per_atom": -2.049, "structure_is_from": "Alexandria"}, {"formula": "NaF", "space_group": "Fm-3m", "share_of_atoms": 0.2, "formation_energy_eV_per_atom": -2.951, "structure_is_from": "the Materials Project"}], "energy_above_that_mixture_meV_per_atom": 75}, "notes_on_the_results": {"notes": ["Through its 6 F, Na shares corners with 6 Ca. Through its 6 F, Ca shares corners with 6 Na. That count leaves out Cs.", "The magnetic order is undecided, since the lowest states are too close to rank with confidence.", "The crystal's carriers and moments are those of holes in its anions' p bands. A functional without exact exchange spreads such holes too far, and so can a hybrid on the same symmetric structure. A real crystal would probably trap them, on single anions or in bonds between two, and not be a magnetic metal."]}, "run_times": {"relaxation_and_ground_state": ["The learned potential PET-MAD, first guess at the structure, which DFT may not use (10 atoms): 14 s on 4 vCPUs (Intel Xeon).", "r²SCAN single point, 15 runs: from 7 s (10 atoms, 5×5×5 k-mesh, light settings) to 60 s (10 atoms, 5×5×5 k-mesh, spin-polarised, light settings) on 4 vCPUs (Intel Xeon), summing to 6.2 min.", "r²SCAN single point (20 atoms, 256 k-points, spin-polarised): 17 s on 16 vCPUs (Intel Xeon).", "r²SCAN relaxation, 5 runs (spin-polarised): from 9 s (10 atoms, 6×6×6 k-mesh, 5 steps) to 35 s (10 atoms, 8×8×8 k-mesh, 2 steps) on 16 vCPUs (Intel Xeon), summing to 2.1 min.", "r²SCAN single point with band energies (10 atoms, 8×8×8 k-mesh, bands at 68 k-points, spin-polarised): 20 s on 16 vCPUs (Intel Xeon).", "r²SCAN single point with band energies (10 atoms, 8×8×8 k-mesh, bands at 2 k-points, spin-polarised): 20 s on 4 vCPUs (Intel Xeon).", "Together these used 70 vCPU-minutes."]}}